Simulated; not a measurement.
{"material": "amorphous SiO₂/largely crystalline HfO₂ with an oxide layer of 75% Mg and 25% Ba", "family": "dipole layers between amorphous silica and largely crystalline hafnia", "design": {"dopant": "Mg", "codopant": "Ba", "share": 25}, "added_cations_1e14_per_cm2": {"Ba": 1.81, "Mg": 5.44}, "method": "Learned potentials made this structure. NEP89 quenched the two films, and PET-MAD relaxed them, and then, with every mass set to 25 u, melted the middle of the stack at 5000 K, held it at 3200 K for 4.5 ps, cooled it to 1400 K in 9 ps and then to 100 K, and relaxed it. r²SCAN at 500 eV (PAW, Γ point, dipole correction) then relaxed it for up to 12 steps, towards 0.12 eV/Å. Atoms tagged 0 stayed where the potentials put them, and those tagged 2 moved as one body. The undoped stacks' and crystalline oxides' values were calculated beforehand in the DFT code, with the same PAW files. A threshold shift is the vacuum step of a blank, which is the same stack with a layer of HfO₂, less this stack's.", "check_against_measurements": "This method missed its check: for six elements, differences between mean shifts were 0.32 V off, where 0.25 was allowed and predicting no change gives 0.44. That supports a large change's direction, and not its size. The other quantities are unchecked. No measured shift was compared for Ba.", "limits": "There is no silicon channel, gate metal or fixed charge, and the layer was put at the interface by hand. The potentials have no explicit long-range electrostatics. PET-MAD's energies favour large dipoles more than r²SCAN's do, so it probably exaggerates differences between layers. The slab's free faces can set its gap. The melt's height is fixed by an assumed volume for each oxide, which the added thickness mostly repeats.", "note": "This is one small glass. Its step scatters from glass to glass by 0.6 to 1.2 V, depending on the layer, so only the mean of many is a prediction. A state's shares are as the DFT code divides it among the atoms, and another division would give other shares.", "zero_of_the_shifts": "The blank only adds HfO₂ to HfO₂, which should shift nothing, yet its vacuum step lies 0.26 ± 0.05 V from that of the stack with no layer, for an unknown cause. So the zero of these shifts is unsure by about that much, and those from the blank were mostly more negative than the measured ones.", "threshold_shift_of_all_cells_V": {"mean": -0.705, "standard_error": 0.079, "cells": 128, "mean_from_the_stack_with_no_layer": -0.441}, "r2SCAN": {"vacuum_step_hafnia_less_silica_eV": -0.149, "slab_gap_eV": 3.909, "highest_filled_state_shares": {"Si": 0.0, "O": 0.95, "Hf": 0.05, "Mg": 0.0, "Ba": 0.0}, "lowest_empty_state_shares": {"Si": 0.01, "O": 0.43, "Hf": 0.54, "Mg": 0.02, "Ba": 0.01}, "threshold_shift_V": -0.812, "largest_force_left_eV_per_angstrom": 0.065, "dopants": {"Ba": {"effective_coordination_number": 6.45, "oxygen_bond_angstrom": 2.801, "share_of_its_oxygens_on_Si": 0.83, "share_of_its_oxygens_on_Hf": 0.42}, "Mg": {"effective_coordination_number": 4.7, "oxygen_bond_angstrom": 2.043, "share_of_its_oxygens_on_Si": 0.32, "share_of_its_oxygens_on_Hf": 0.73}}, "Si_O_Si_bridges": 42, "oxygens_on_one_Si": 12, "O_O_bonds": 0}, "structure_from_the_learned_potentials": {"cell_angstrom": [10.5, 10.5, 28.0], "elements": "Si O Si O O Si Si O Si O O O O Si O Si O O O O Si O Si O O Si Si Si O O O O Si O O Si O O O Si O O O Si O Si O O O O O O O Si Si O O O O O O O Si Si Si O Si O O Si O O Hf Hf Hf Hf Hf O O O Hf Hf O Hf Hf O O O O O O Hf O O O O O O Hf Hf O Hf O O O O O O Hf O O O Hf O Hf O Hf Hf O O O O O Hf O Hf O O O O O Hf Hf O Hf Hf O O O O O O O O Mg O Mg Ba O O Ba Mg O O O Mg Mg Mg O O", "tags": "1111001010010000000001011110000101010010101000101011001100011111111100112221222221112211211212121111121211121212221211212212121212211221211121221111111111111111", "positions_angstrom": [[7.209, 4.813, 8.866], [6.964, 3.675, 12.135], [10.478, 9.247, 14.189], [10.256, 8.982, 12.597], [0.617, 8.298, 5.509], [5.634, 7.336, 8.189], [5.659, 4.374, 11.437], [6.863, 6.361, 8.639], [9.326, 8.669, 11.32], [8.092, 10.269, 7.585], [0.619, 5.64, 5.644], [4.77, 7.912, 9.434], [3.835, 1.949, 5.018], [0.667, 4.243, 6.474], [4.625, 6.351, 7.363], [8.202, 0.136, 5.99], [4.425, 3.103, 7.26], [7.179, 9.641, 5.178], [0.771, 4.534, 8.073], [8.822, 2.155, 8.219], [4.677, 1.736, 8.098], [5.993, 4.267, 9.832], [8.435, 2.931, 6.852], [2.251, 8.796, 9.522], [4.384, 3.406, 11.805], [2.868, 3.555, 12.415], [2.552, 1.498, 10.431], [1.352, 7.004, 6.104], [7.817, 1.752, 5.868], [5.42, 7.312, 5.017], [9.778, 3.491, 6.152], [10.128, 9.178, 9.996], [3.579, 0.453, 5.661], [3.046, 0.573, 11.613], [2.006, 3.444, 6.042], [3.259, 7.602, 10.01], [9.753, 10.49, 5.51], [1.272, 7.04, 7.738], [2.772, 6.108, 9.544], [5.799, 8.831, 5.583], [3.413, 7.785, 11.593], [2.869, 7.014, 5.556], [1.976, 2.916, 11.147], [7.788, 0.97, 8.633], [6.238, 1.427, 8.422], [0.658, 9.84, 6.006], [8.573, 4.818, 9.739], [2.009, 0.063, 5.452], [2.466, 4.958, 13.058], [0.725, 9.852, 7.615], [5.458, 5.773, 12.188], [8.008, 0.81, 10.213], [3.978, 0.544, 7.239], [3.627, 3.347, 5.864], [9.465, 5.631, 10.844], [1.267, 0.769, 9.723], [5.976, 8.555, 7.176], [4.214, 4.76, 5.265], [7.401, 4.099, 7.375], [7.901, 9.346, 11.736], [0.334, 6.063, 10.114], [3.758, 1.862, 9.423], [7.14, 2.683, 13.4], [1.299, 5.87, 8.861], [7.257, 0.324, 11.579], [2.714, 2.512, 13.672], [0.967, 9.742, 9.209], [8.833, 7.117, 11.229], [4.566, 9.791, 5.1], [4.319, 6.324, 5.76], [5.69, 0.337, 11.619], [9.58, 4.856, 12.219], [6.951, 4.292, 21.451], [9.538, 2.539, 22.55], [4.288, 9.542, 22.542], [8.978, 8.716, 17.008], [9.54, 9.539, 22.547], [8.391, 0.793, 22.975], [5.542, 6.04, 20.967], [2.82, 6.041, 21.162], [1.704, 4.292, 21.454], [0.401, 6.034, 18.762], [1.897, 2.672, 17.049], [6.24, 2.541, 18.911], [9.537, 6.038, 22.549], [5.582, 4.295, 22.926], [10.437, 9.888, 17.504], [9.421, 7.166, 18.091], [0.332, 7.794, 22.916], [1.522, 7.712, 19.312], [3.935, 7.33, 14.763], [1.704, 7.792, 21.446], [1.928, 5.705, 17.249], [8.39, 4.292, 22.978], [8.015, 3.447, 14.499], [0.331, 4.288, 22.924], [5.374, 7.624, 17.326], [1.665, 0.895, 19.176], [3.76, 6.665, 16.608], [3.203, 9.412, 15.246], [6.704, 0.696, 19.307], [6.953, 7.787, 21.448], [4.432, 2.631, 18.134], [2.817, 2.544, 21.166], [5.694, 2.321, 14.011], [9.833, 4.459, 18.053], [7.521, 5.442, 16.645], [0.293, 2.534, 20.968], [8.772, 3.668, 16.562], [8.072, 6.038, 21.156], [3.923, 9.952, 18.475], [5.539, 2.55, 20.966], [6.955, 0.792, 21.448], [2.817, 9.543, 21.154], [0.394, 1.262, 16.324], [5.58, 0.794, 22.915], [2.971, 4.123, 17.996], [1.836, 9.476, 18.431], [8.391, 7.785, 22.975], [4.363, 0.97, 16.017], [8.067, 2.544, 21.161], [3.141, 7.796, 22.973], [0.013, 3.13, 15.334], [4.288, 2.544, 22.552], [6.883, 7.753, 19.344], [1.702, 0.792, 21.448], [9.389, 8.34, 15.037], [3.141, 0.79, 22.974], [7.269, 9.576, 17.24], [0.29, 9.543, 20.962], [5.582, 7.792, 22.919], [5.841, 9.362, 18.644], [5.113, 2.689, 15.906], [3.14, 4.295, 22.983], [4.29, 6.042, 22.552], [6.506, 6.076, 18.274], [5.54, 9.538, 20.959], [2.687, 8.242, 16.949], [4.239, 9.948, 13.724], [6.992, 4.328, 19.303], [0.297, 6.037, 20.969], [2.052, 0.118, 16.506], [0.331, 0.787, 22.922], [8.064, 9.539, 21.166], [4.216, 9.53, 11.85], [9.493, 1.98, 17.534], [3.734, 6.477, 12.988], [7.769, 6.146, 13.728], [1.566, 4.256, 19.383], [10.253, 0.323, 14.619], [10.302, 2.425, 12.728], [1.98, 3.756, 15.13], [6.854, 2.742, 16.954], [3.777, 4.27, 15.902], [4.596, 5.359, 18.135], [3.243, 1.154, 17.702], [0.282, 2.649, 18.987], [4.299, 1.263, 13.038], [1.518, 8.884, 14.409], [7.847, 1.33, 12.776]]}, "structure_after_r2SCAN": {"cell_angstrom": [10.5, 10.5, 28.0], "elements": "Si O Si O O Si Si O Si O O O O Si O Si O O O O Si O Si O O Si Si Si O O O O Si O O Si O O O Si O O O Si O Si O O O O O O O Si Si O O O O O O O Si Si Si O Si O O Si O O Hf Hf Hf Hf Hf O O O Hf Hf O Hf Hf O O O O O O Hf O O O O O O Hf Hf O Hf O O O O O O Hf O O O Hf O Hf O Hf Hf O O O O O Hf O Hf O O O O O Hf Hf O Hf Hf O O O O O O O O Mg O Mg Ba O O Ba Mg O O O Mg Mg Mg O O", "tags": "1111001010010000000001011110000101010010101000101011001100011111111100112221222221112211211212121111121211121212221211212212121212211221211121221111111111111111", "positions_angstrom": [[7.28, 4.821, 8.866], [7.175, 3.569, 12.197], [11.04, 8.705, 14.119], [10.706, 8.564, 12.528], [0.617, 8.298, 5.509], [5.634, 7.336, 8.189], [5.862, 4.228, 11.467], [6.863, 6.361, 8.639], [9.604, 8.427, 11.362], [8.092, 10.269, 7.585], [0.619, 5.64, 5.644], [4.815, 7.902, 9.468], [3.835, 1.949, 5.018], [0.667, 4.243, 6.474], [4.625, 6.351, 7.363], [8.202, 0.136, 5.99], [4.425, 3.103, 7.26], [7.179, 9.641, 5.178], [0.771, 4.534, 8.073], [8.822, 2.155, 8.219], [4.677, 1.736, 8.098], [6.158, 4.164, 9.855], [8.435, 2.931, 6.852], [2.335, 8.679, 9.476], [4.636, 3.211, 11.813], [3.178, 3.25, 12.537], [2.718, 1.291, 10.497], [1.352, 7.004, 6.104], [7.817, 1.752, 5.868], [5.42, 7.312, 5.017], [9.778, 3.491, 6.152], [10.254, 8.989, 9.978], [3.579, 0.453, 5.661], [3.35, 0.286, 11.542], [2.006, 3.444, 6.042], [3.298, 7.469, 9.999], [9.753, 10.49, 5.51], [1.272, 7.04, 7.738], [2.858, 6.006, 9.428], [5.799, 8.831, 5.583], [3.472, 7.53, 11.576], [2.869, 7.014, 5.556], [2.199, 2.657, 11.312], [7.788, 0.97, 8.633], [6.238, 1.427, 8.422], [0.658, 9.84, 6.006], [8.685, 4.83, 9.661], [2.009, 0.063, 5.452], [2.774, 4.625, 13.241], [0.725, 9.852, 7.615], [5.651, 5.639, 12.168], [8.117, 0.617, 10.14], [3.978, 0.544, 7.239], [3.627, 3.347, 5.864], [9.603, 5.472, 10.85], [1.39, 0.613, 9.809], [5.976, 8.555, 7.176], [4.214, 4.76, 5.265], [7.401, 4.099, 7.375], [8.29, 9.233, 11.852], [0.466, 6.004, 10.156], [3.8, 1.824, 9.432], [7.455, 2.477, 13.351], [1.345, 5.846, 8.84], [7.54, 0.126, 11.567], [3.096, 2.131, 13.724], [1.046, 9.632, 9.199], [8.962, 6.928, 11.311], [4.566, 9.791, 5.1], [4.319, 6.324, 5.76], [5.976, 0.058, 11.641], [9.767, 4.598, 12.152], [7.752, 3.493, 21.403], [10.34, 1.74, 22.502], [5.089, 8.742, 22.494], [9.608, 8.033, 16.962], [10.342, 8.74, 22.499], [9.193, -0.007, 22.927], [6.343, 5.241, 20.919], [3.622, 5.242, 21.114], [2.506, 3.493, 21.406], [1.113, 5.302, 18.725], [2.498, 1.958, 16.992], [6.918, 1.722, 18.857], [10.339, 5.239, 22.501], [6.383, 3.496, 22.878], [11.01, 9.26, 17.49], [10.284, 6.514, 17.953], [1.133, 6.995, 22.868], [2.321, 6.919, 19.284], [4.577, 6.79, 14.8], [2.506, 6.993, 21.398], [2.518, 4.888, 17.126], [9.192, 3.493, 22.93], [8.39, 3.117, 14.481], [1.132, 3.488, 22.876], [5.92, 6.873, 17.444], [2.382, 0.136, 19.152], [4.335, 5.991, 16.611], [3.762, 8.784, 15.21], [7.441, -0.098, 19.257], [7.755, 6.988, 21.4], [5.09, 1.865, 18.102], [3.619, 1.745, 21.118], [6.05, 1.942, 13.932], [10.438, 3.77, 18.138], [8.08, 4.802, 16.788], [1.094, 1.735, 20.92], [9.33, 3.068, 16.638], [8.873, 5.239, 21.108], [4.578, 9.194, 18.381], [6.34, 1.751, 20.918], [7.756, -0.007, 21.4], [3.619, 8.744, 21.106], [0.976, 0.617, 16.334], [6.382, -0.006, 22.867], [3.644, 3.362, 17.975], [2.41, 8.728, 18.401], [9.193, 6.986, 22.927], [4.937, 0.28, 15.903], [8.868, 1.744, 21.113], [3.942, 6.996, 22.925], [0.478, 2.608, 15.416], [5.09, 1.744, 22.504], [7.647, 7.01, 19.298], [2.503, -0.008, 21.4], [9.952, 7.791, 14.968], [3.942, -0.009, 22.926], [7.839, 8.786, 17.152], [1.091, 8.744, 20.914], [6.383, 6.993, 22.871], [6.488, 8.593, 18.623], [5.716, 2.0, 15.902], [3.942, 3.496, 22.935], [5.091, 5.243, 22.504], [7.04, 5.316, 18.425], [6.342, 8.738, 20.911], [3.189, 7.515, 16.89], [4.547, 9.433, 13.586], [7.679, 3.5, 19.26], [1.098, 5.238, 20.921], [2.616, -0.582, 16.488], [1.133, -0.012, 22.874], [8.865, 8.74, 21.118], [4.525, 9.205, 11.683], [10.078, 1.318, 17.558], [3.927, 6.241, 12.995], [8.019, 5.829, 13.838], [2.262, 3.494, 19.348], [10.862, -0.222, 14.585], [10.621, 2.174, 12.884], [2.465, 3.303, 15.296], [7.478, 1.988, 16.89], [4.441, 3.606, 15.928], [5.128, 4.658, 18.232], [3.866, 0.396, 17.66], [0.898, 1.954, 18.984], [4.585, 0.831, 13.076], [2.058, 8.235, 14.33], [8.184, 1.193, 12.652]]}, "run_times": ["melt and quench of 2 cells with the learned potential PET-MAD, 64 runs (160 atoms): 1,922 to 4,741 s each on 4 vCPUs (AMD EPYC, Intel Xeon).", "r²SCAN relaxation, 128 runs (160 atoms): 96 to 1,049 s each on 16 vCPUs (AMD EPYC, Intel Xeon).", "HSE06 single point, 4 runs (160 atoms): 416 to 700 s each on 16 vCPUs (AMD EPYC, Intel Xeon)."]}